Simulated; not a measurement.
{"formula": "NpNiSn", "space_group": "Pnma", "property": "orbital make-up of the electronic states", "method": {"name": "r²SCAN, with Löwdin's projections of the states", "program": "our DFT code", "known_error": "In our tests on 61 crystals, our DFT code and VASP agreed within 0.05 eV on a centre and 1 point on a share nine times in ten, but another choice of orbitals often changes a share by 10 to 60% of itself, and typically moves a centre by 0.1 eV, or by 0.3 for an early metal's d and 0.7 for a metal's p."}, "notes": ["Our DFT code projects the states on free atoms' orbitals, made orthogonal by Löwdin's method, and our own script averages over energy, so counts and shares are approximate.", "A shell's centre is the mean energy of the middle 80% of its filled states, over all its element's atoms, and its marks are the means around their 10% and 90% points. Its count includes its share of the bonds, so a formally empty shell has one too.", "Energies are from the Fermi level, and states are counted down to −12 eV, or −17 for Np 6d, Sn 5s and Sn 5p. A shell may have gaps between its marks, so its centre is a mean and needn't be a level. Weight in a distant band can pull a mark far out, and the centre too.", "In reality the 5f states of Np are much changed by spin–orbit coupling and by correlation, which are left out, so their figures are only a rough guide.", "Densities of states are of both spins, and are converged to about 5%, except beside narrow peaks and in dips. Those at the Fermi level are averaged over about 0.1 eV, so beside a steep edge they take in its tail.", "The rest of the states lies in shells that aren't named, such as most elements' outer s, or in no orbital, as between the atoms. Most metals' empty p shells aren't projected on, so their neighbours' counts and shares take in part of that weight.", "The d shell of Np is wide enough to take in part of the neighbours' states, so its weight in the filled states and at the Fermi level can be too high.", "These states are calculated without spin–orbit coupling, which would split Sn 5p.", "The remaining notes are on the crystal's structure and ground state.", "A partly filled 5f shell has several states in r²SCAN, and a calculation can end in one that is up to 0.1 eV per atom above the lowest, with another gap and another ranking of the magnetic orders. In our tests, r²SCAN's volumes for metals with moments on uranium, plutonium or americium ran from 6% too small to 15% too large.", "The ground state's moments on neptunium are the spins alone, without the orbital moments that spin–orbit coupling brings. The real moments on neptunium, and their order, may be quite different, and in many such metals they vanish.", "DFT can miss strong correlation in the 5f bands of neptunium, so the real states at the Fermi level may be quite different.", "r²SCAN can give a metal moments that are too large, or that the real one lacks, and can choose the wrong order."], "caution": "The crystal's structure or ground state is in some doubt; see the notes after the results.", "values": {"filled_shells": {"Np 6d": {"electrons_per_atom": 2.6, "centre_eV": -2.55, "lower_mark_eV": -6.9, "upper_mark_eV": -0.4}, "Np 5f": {"electrons_per_atom": 4.1, "centre_eV": -0.98, "lower_mark_eV": -1.8, "upper_mark_eV": -0.5}, "Ni 3d": {"electrons_per_atom": 8.9, "centre_eV": -1.82, "lower_mark_eV": -2.8, "upper_mark_eV": -0.9}, "Sn 5s": {"electrons_per_atom": 1.3, "centre_eV": -7.77, "lower_mark_eV": -8.8, "upper_mark_eV": -4.7}, "Sn 5p": {"electrons_per_atom": 2.8, "centre_eV": -2.69, "lower_mark_eV": -4.5, "upper_mark_eV": -0.6}}, "states_at_the_fermi_level_per_eV_per_atom": 0.68, "mean_states_per_eV_per_atom_in_ranges_from_the_fermi_level": {"−1.5 to 0 eV": 1.67, "−0.3 to 0 eV": 0.84, "0 to 0.3 eV": 0.53, "0 to 1.5 eV": 1.01}, "shares_at_the_fermi_level_percent": {"Ni 3d": 27, "Np 6d": 25, "Sn 5p": 21, "Np 5f": 20, "Sn 5s": 1, "the rest": 5}, "states_at_the_fermi_level_per_eV_per_atom_of_its_element": {"Np 6d": 0.52, "Np 5f": 0.42, "Ni 3d": 0.56, "Sn 5s": 0.023, "Sn 5p": 0.42}}, "structure": {"cell": {"a": 7.557, "b": 4.618, "c": 7.176}, "sites": [["Np", "4c", 0.0319, 0.25, 0.1858], ["Ni", "4c", 0.3223, 0.25, 0.9257], ["Sn", "4c", 0.1807, 0.25, 0.6003]], "relaxed_in": "r²SCAN", "starting_structure": "a calculated one from the Materials Project"}, "ground_state": {"method": "r²SCAN", "program": "our DFT code", "energy_above_hull_meV_per_atom": 0, "magnetic_order": "antiferromagnetic"}, "notes_on_the_results": {"notes": ["Within 1.5 eV of the Fermi level the density of states, per eV and atom and averaged over about 0.1 eV, is highest (3.05) at −0.90 eV. It stays above half of that from −1.33 to −0.58 eV. Within 1.5 eV of the Fermi level it is lowest (0.37) at +0.45 eV.", "The remaining notes are on the crystal's structure and ground state.", "A distortion to a lower symmetry strains the crystal by up to 0.4% and shifts atoms by up to 0.01 Å, which is averaged out in the structure that is given."]}, "run_times": {"this_property": ["Our DFT code, r²SCAN single point with density of states (24 atoms, 100 k-points, 567-point k-mesh for the density of states, spin-polarised): 15 min on 16 vCPUs (AMD EPYC)."]}}